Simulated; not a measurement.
{"formula": "ZrSeSI2", "space_group": "P-1", "property": "spin–orbit splittings at the band edges", "method": {"name": "r²SCAN with spin–orbit coupling", "program": "dft", "known_error": "In our tests on 11 semiconductors with no atom heavier than tellurium, r²SCAN's split-off energies were typically 5% under the measured ones (in Carrier and Wei, arXiv:cond-mat/0403409), while its gaps are usually too narrow, and its spin splittings have had only one test against measurement (Sakano et al., arXiv:1205.3005)."}, "notes": ["The bands, and so the gap, were made self-consistent with spin–orbit coupling, with no atom moved.", "The crystal has an inversion, which with time reversal keeps every level twofold, so no band's spins are split.", "Coordinates of k are in the reciprocal axes of the conventional cell.", "The remaining notes are on the crystal's structure and ground state.", "The gap in r²SCAN+rVV10 is typically 20 to 30% too narrow, by our tests."], "values": {"r²SCAN_gap_without_the_coupling_eV": 1.44, "r²SCAN_gap_with_the_coupling_eV": 1.4, "valence_top_at": "near k = (−0.1, 0.25, 0.52)", "conduction_bottom_at": "near k = (0.17, −0.08, 0.25)", "valence_spin_splitting_meV": 0, "valence_spin_splitting_coefficient_α_eV_Å": 0, "conduction_spin_splitting_meV": 0, "conduction_spin_splitting_coefficient_α_eV_Å": 0}, "structure": {"cell": {"a": 7.257, "b": 7.277, "c": 8.175, "alpha": 64.94, "beta": 61, "gamma": 60.09}, "sites": [["Zr", "2i", 0.1369, 0.1331, 0.0019], ["Se", "2i", 0.1588, 0.0581, 0.687], ["S", "2i", 0.2896, 0.7758, 0.9033], ["I", "2i", 0.0253, 0.4053, 0.2464], ["I", "2i", 0.4302, 0.8037, 0.2467]], "relaxed_in": "r²SCAN+rVV10", "starting_structure": "a calculated one from the Open Quantum Materials Database"}, "ground_state": {"method": "r²SCAN+rVV10", "program": "dft", "energy_above_hull_meV_per_atom": 11, "magnetic_order": "none"}, "notes_on_the_results": {"notes": ["Without the coupling, neither edge is a threefold level that lies clear of the other bands, so no split-off energy is given."]}, "run_times": {"this_property": ["r²SCAN single point (10 atoms, 48 k-points): 13 s on 4 vCPUs (AMD EPYC).", "r²SCAN single point (10 atoms, 5×5×5 k-mesh): 8 s on 16 vCPUs (AMD EPYC).", "r²SCAN single point with band energies, 3 runs (10 atoms, 48 k-points): from 7 s (bands at 67 k-points) to 15 s (bands at 126 k-points) on 16 vCPUs (AMD EPYC), summing to 29 s.", "r²SCAN+SOC single point with band energies (10 atoms, 48 k-points, with a search for the band edges over many further k-points): 24 s on 16 vCPUs (Intel Xeon).", "Together these used 17 vCPU-minutes."]}}